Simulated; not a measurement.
{"formula": "BaPdF6", "space_group": "R-3", "property": "large polarons", "method": {"name": "r²SCAN, by Fröhlich's model and Feynman's solution of it, from the band masses, the Born charges and the vibrations at Γ", "program": "dft", "known_error": "In our tests on six simple semiconductors and halides, the electrons' coupling lay within 20% of the value that follows from measurements in five (listed by Devreese, arXiv:cond-mat/0004497) and was half of it in CuCl (whose measured phonon we took from memory), and holes, edges of d or f bands and compounds of Pb, Bi or Po weren't tested."}, "notes": ["Masses are in electron masses, at the polar phonons' energy from each band edge, and α is the Fröhlich coupling. The model leaves out short-range forces, which can trap a carrier whatever its α.", "Here k is in the reciprocal vectors of the cell that is given.", "The remaining notes are on the crystal's structure and ground state.", "In our tests on compounds of Rh, Ir, Pd, Pt or Au with oxygen or a halogen, the gap in r²SCAN was typically 30 to 50% narrower than HSE06's, which may itself be too wide."], "caution": "Some of these results are doubtful; see the notes after them.", "structure": {"cell": {"a": 5.366, "c": 15.119}, "sites": [["Ba", "3a", 0, 0, 0], ["Pd", "3b", 0, 0, 0.5], ["F", "18f", 0.0118, 0.4331, 0.0921]], "relaxed_in": "r²SCAN", "starting_structure": "a calculated one from the Alexandria database"}, "values": {"electron_frohlich_coupling": 10.8, "electron_polaron_binding_meV": null, "electron_polaron_mass_m_e": null, "hole_frohlich_coupling": 12.1, "hole_polaron_binding_meV": null, "hole_polaron_mass_m_e": null, "mean_longitudinal_polar_phonon_meV": 26}, "ground_state": {"method": "r²SCAN", "program": "dft", "energy_above_hull_meV_per_atom": 55, "magnetic_order": "none"}, "notes_on_the_results": {"notes": ["ε∞ is 2.63 and ε₀ is 7.56, and 1/ε∞ − 1/ε₀, as a mean over directions, is 0.247. The longitudinal polar modes that screen most lie between 16 and 79 meV. One mean stands for them only roughly.", "Electrons, at the zone-boundary point k = (0, 0.5, 1): the conductivity mass is 3.0, and α uses ⟨√m⟩² = 3.3. Summed over the polar modes, α is 10.83, and with a mean phonon of 26 meV the length √(ħ/2mω) is 6.7 Å. The polaron is bound by 401 meV, and its mass is 810. By direction and band, the masses run from about 2.0 to 7.4 or more, so one mass stands for them only roughly. The polaron's binding and mass count as no value, since so strongly coupled a carrier may well trap itself and hop, which a large polaron's model doesn't describe.", "Holes, at the zone-boundary point k = (0.5, 0, 0.5): the conductivity mass is 3.4, and α uses ⟨√m⟩² = 4.1. Summed over the polar modes, α is 12.08, and with a mean phonon of 26 meV the length √(ħ/2mω) is 5.9 Å. The polaron is bound by 481 meV, and its mass is 2800. With the band's anisotropy, the coupling is taken to add to the polaron's mass as α = 15.18 would in a round band. By direction and band, the masses run from about 1.9 to 21 or more, so one mass stands for them only roughly. The polaron's binding and mass count as no value, since so strongly coupled a carrier may well trap itself and hop, which a large polaron's model doesn't describe.", "The remaining notes are on the crystal's structure and ground state.", "The crystal lies 55 meV per atom above another structure of this formula, one built by analogy with a form of BaNiF₆, in space group R-3m."]}, "run_times": {"this_property": ["r²SCAN DFPT Γ-point phonons, permittivity and Born charges with their ground state (8 atoms, 5×5×5 k-mesh, further k-points of its own for the field's response): 11 s on 16 vCPUs (AMD EPYC).", "r²SCAN single point with band energies, 2 runs (8 atoms, 81 k-points, bands at 189 k-points): 26 to 29 s each on 4 vCPUs (Intel Xeon).", "Together these used 6.6 vCPU-minutes."]}}